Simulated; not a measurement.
{"formula": "ZrO2", "space_group": "P2_1/c", "property": "point defect", "of": {"defect": "interstitial Cu"}, "method": {"name": "r²SCAN supercell at one k-point, searched from several starting structures in PBEsol, corrected for its size, and set against HSE06's band edges, with the energies of the states that are stable or nearly so from a larger supercell of 144 atoms", "program": "VASP 6.6.1, with our DFT code for the band edges and the permittivity, and pydefect 0.10.1 for the correction", "known_error": "Twenty-nine levels of Ti to Cu, nearly all in tetrahedral semiconductors, were 0.2 eV from measured ones on average, but both in gaps of over 3.5 eV were 0.8 too high; formation energies were 0.5 eV off for Schottky and Frenkel pairs, nearly all in halides, and a like calculation of neutral oxygen vacancies was 0.8 eV off; those tests had no larger supercell."}, "notes": ["Charges from +3 to −1 were calculated, in a supercell of 72 atoms whose images lie 9.6 Å apart. There, at one mean-value k-point, away from Γ, VASP relaxed 25 defect structures with PBEsol, and then, with r²SCAN, the best at each charge that the defect held. A relaxation stops, often at its first step in the second functional, once it is predicted to gain under 4 meV more in the first or 8 meV in the second, and that gain is counted. One that runs out of steps may have up to 50 meV left. The size correction (after Kumagai and Oba) uses a static permittivity of 17 to 23 by axis.", "Where Cu has a partly filled d or f shell, its levels are less sure, since r²SCAN misplaces such a shell.", "The remaining notes are on the crystal's structure and ground state.", "The gap in r²SCAN is typically 20 to 30% too narrow, by our tests."], "caution": "Some of these results are doubtful; see the notes after them.", "values": {"host_band_gap_eV": 5.21, "stable_charges": [3, 2, 1, -1], "further_charges_may_be_stable": true, "transition_levels": [{"charges": "+3/+2", "above_valence_band_eV": 1.11, "below_conduction_band_eV": 4.09}, {"charges": "+2/+1", "above_valence_band_eV": 2.37, "below_conduction_band_eV": 2.84}, {"charges": "+1/-1", "above_valence_band_eV": 4.5, "below_conduction_band_eV": 0.71}], "formation_energy_with_fermi_level_at_valence_band_top_eV": {"+3": -3.95, "+2": -2.84, "+1": -0.47, "0": 4.14, "-1": 8.53}, "formation_energy_with_fermi_level_in_mid_gap_eV": 2.13, "growth_for_these_energies": {"favours_the_defect": "most", "chemical_potentials_from_elements_at_0_K_eV": {"Cu": 0.0}, "in_equilibrium_with": ["elemental Cu"]}, "unpaired_electrons": {"+3": 0, "+2": 1, "+1": 0, "-1": 0}, "capture_of_a_carrier": {"charge_before": 2, "captures": "electron", "zero_phonon_line_eV": 2.84, "relaxation_energy_eV": 1.24, "mean_phonon_energy_meV": 53, "huang_rhys_factor": null, "classical_barrier_to_nonradiative_capture_eV": 0.52, "emission_peak_if_radiative_eV": 1.6, "emission_width_at_300_K_eV": 0.69}}, "structure": {"cell": {"a": 5.154, "b": 5.225, "c": 5.332, "beta": 99.41}, "sites": [["Zr", "4e", 0.2239, 0.0422, 0.2903], ["O", "4e", 0.0503, 0.7427, 0.5222], ["O", "4e", 0.4313, 0.1674, 0.6551]], "relaxed_in": "r²SCAN", "starting_structure": "a measured one from the Crystallography Open Database"}, "ground_state": {"method": "r²SCAN", "program": "our DFT code", "energy_above_hull_meV_per_atom": 0, "magnetic_order": "none"}, "notes_on_the_results": {"notes": ["Aligned by the mean electrostatic potential, HSE06's valence-band top lies 0.70 eV below r²SCAN's, and its conduction-band bottom 0.36 eV above r²SCAN's, whose gap is 4.15 eV with the supercell's settings. Unless it is said below, a deep level stays put while those edges move, so its depth changes by that edge's shift.", "With r²SCAN, VASP also relaxed the states that are stable or nearly so in a larger supercell, of 144 atoms whose images lie 12.5 Å apart, and corrected them likewise. That changed their energies by −0.03 eV at +3, −0.03 eV at +2, −0.02 eV at +1, −0.01 eV at 0 and +0.04 eV at −1. The results include those changes, while the structures, the relaxation that follows a capture and any other state's energy are the first cell's. Counting from the valence-band top, the first cell alone gave (+3/+2) at 1.11 eV; (+2/+1) at 2.36 eV; (+1/−1) at 4.47 eV.", "The level (+1/−1) takes more than one electron at once (negative U), and there the charge 0 lies 0.11 eV higher.", "At a charge of +1, it has 3 O at 1.89 to 1.96 Å. At a charge of +2, with one unpaired electron and 55% of the atoms' spin on one Cu, it has 4 O at 1.92 Å. At a charge of +3, it has 4 O at 1.84 Å. At a charge of −1, it has 3 O at 1.96 to 2.33 Å.", "At a charge of +2 the defect can capture an electron from the conduction-band bottom, which frees 2.84 eV. The atoms then move, by 9.4 amu^½ Å in mass-weighted distance, and give 1.24 eV to phonons, so the emission peaks at 1.60 eV. Of that relaxation, 0.31 eV is the correction for the cell's size, mostly for the ions' polarisation beyond it. The motion and its forces are only those within the cell. By the forces that set off that motion, the phonons' mean energy is 53 meV, and so the Huang–Rhys factor is 23. That makes the band 0.60 eV wide at half its height in the cold, and 0.69 eV at 300 K. The two states' parabolas cross 0.52 eV up, which is the classical barrier to capture without light. Any error in HSE06's gap passes into these energies. Stiff modes rule the phonons' mean energy, and far softer ones the atoms' motion, so that Huang–Rhys factor can't be trusted. This isn't the light of a transition within Cu's own d or f shells, which wasn't calculated. In our tests in GaN, this method's emission peaks were 0.15 to 0.9 eV too low.", "With the Fermi level less than 1.42 eV above the valence-band top its energy is below zero, so it would form until it had pushed the Fermi level back.", "No charge more positive than +3 was calculated, though it may reach one, so a level may be missing, and the formation energy too high. Each charge's spin was chosen at a k-point that splits degenerate levels, and in PBEsol unless another came close there, so a higher one may be the true one. Only its likeliest places were calculated, so a lower one may have been missed. Only the nearest neighbours are listed, so longer bonds may be left out. HSE06 often makes so wide a gap too narrow, by a few tenths of an eV or, in the widest, by over 2 eV, so levels may lie further from one edge or both than is given, and one just inside the true gap may be missed. The edges' error also passes into the formation energies of charged states, and of those with a shallow or localised carrier.", "The functionals r²SCAN, HSE06 and DD-RSH-CAM agree that this defect can turn positive (a donor level) or negative (an acceptor level), and that it is stable at a charge of +3, +2, +1 and −1. A level counts here however deep it is, and needn't dope the crystal. Further charges may be stable in each. Of the levels that can be compared, (+2/+1) differs most: r²SCAN, HSE06 and DD-RSH-CAM put it 45%, 47% and 61% of the way up their gaps, and differ by 16% of the gap. These results aren't independent: each hybrid starts from r²SCAN's structures and spins and tries no other charge, and r²SCAN takes HSE06's band edges.", "Across a series of dopants between the atoms in this crystal, r²SCAN, HSE06 and DD-RSH-CAM mostly agree on the trend of the levels that all three give as values. Among 5 dopants, 18 pairs of those levels have the same charges and lie at least 5% of the gap apart in some functional, and all three put 17 of these pairs in the same order. That leaves out any level that one of them doesn't settle, on which they may agree less. On whether a dopant can turn positive, negative, both or neither anywhere in the gap, they agree for 6 of the 6 whose stable charges all three give."]}, "run_times": {"this_property": ["Our DFT code, r²SCAN single point (12 atoms, 72 k-points): 8 s on 4 vCPUs (AMD EPYC).", "Our DFT code, HSE06 single point with band energies (12 atoms, 40 k-points, bands at 5 k-points): 29 s on 16 vCPUs (AMD EPYC).", "Our DFT code, r²SCAN single point with band energies (12 atoms, 126 k-points, bands at 4 k-points): 7 s on 4 vCPUs (AMD EPYC).", "Our DFT code, r²SCAN DFPT Γ-point phonons, permittivity and Born charges with their ground state (12 atoms, 72 k-points, further k-points of its own for the field's response): 28 s on 16 vCPUs (Intel Xeon).", "pydefect, finite-size charge corrections, 32 runs: 2 to 3 s each on 4 vCPUs (AMD EPYC), summing to 79 s.", "Its runs, timed or not, include those on the perfect crystal, and any on an element, but not those behind its hull of competing phases."]}}